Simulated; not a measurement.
{"material": "amorphous SiO₂/largely crystalline HfO₂ with an oxide layer of 50% Po and 50% Ti", "family": "dipole layers between amorphous silica and largely crystalline hafnia", "design": {"dopant": "Po", "codopant": "Ti", "share": 50}, "added_cations_1e14_per_cm2": {"Po": 3.63, "Ti": 3.63}, "method": "Learned potentials made this structure. NEP89 quenched the two films, and PET-MAD relaxed them, and then, with every mass set to 25 u, melted the middle of the stack at 5000 K, held it at 3200 K for 4.5 ps, cooled it to 1400 K in 9 ps and then to 100 K, and relaxed it. r²SCAN at 500 eV (PAW, Γ point, dipole correction) then relaxed it for up to 12 steps, towards 0.12 eV/Å. Atoms tagged 0 stayed where the potentials put them, and those tagged 2 moved as one body. The undoped stacks' and crystalline oxides' values were calculated beforehand in the DFT code, with the same PAW files. A threshold shift is the vacuum step of a blank, which is the same stack with a layer of HfO₂, less this stack's.", "check_against_measurements": "This method missed its check: for six elements, differences between mean shifts were 0.32 V off, where 0.25 was allowed and predicting no change gives 0.44. That supports a large change's direction, and not its size. The other quantities are unchecked. No measured shift was compared for Po. Measured with Ti alone, in other stacks: about +0.25 V for 1 nm of its oxide (Maeng et al., Applied Physics Letters 96, 082905, 2010).", "limits": "There is no silicon channel, gate metal or fixed charge, and the layer was put at the interface by hand. The potentials have no explicit long-range electrostatics. PET-MAD's energies favour large dipoles more than r²SCAN's do, so it probably exaggerates differences between layers. The slab's free faces can set its gap. The melt's height is fixed by an assumed volume for each oxide, which the added thickness mostly repeats.", "note": "This is one small glass. Its step scatters from glass to glass by 0.6 to 1.2 V, depending on the layer, so only the mean of many is a prediction. A state's shares are as the DFT code divides it among the atoms, and another division would give other shares.", "zero_of_the_shifts": "The blank only adds HfO₂ to HfO₂, which should shift nothing, yet its vacuum step lies 0.26 ± 0.05 V from that of the stack with no layer, for an unknown cause. So the zero of these shifts is unsure by about that much, and those from the blank were mostly more negative than the measured ones.", "threshold_shift_of_all_cells_V": {"mean": -0.823, "standard_error": 0.069, "cells": 125, "mean_from_the_stack_with_no_layer": -0.55}, "r2SCAN": {"vacuum_step_hafnia_less_silica_eV": -1.322, "slab_gap_eV": 2.594, "highest_filled_state_shares": {"O": 0.95, "Si": 0.0, "Hf": 0.02, "Ti": 0.02, "Po": 0.01}, "lowest_empty_state_shares": {"O": 0.41, "Si": 0.01, "Hf": 0.02, "Ti": 0.16, "Po": 0.4}, "threshold_shift_V": -0.271, "largest_force_left_eV_per_angstrom": 0.115, "dopants": {"Po": {"effective_coordination_number": 3.31, "oxygen_bond_angstrom": 2.067, "share_of_its_oxygens_on_Si": 0.31, "share_of_its_oxygens_on_Hf": 0.38}, "Ti": {"effective_coordination_number": 4.53, "oxygen_bond_angstrom": 1.891, "share_of_its_oxygens_on_Si": 0.33, "share_of_its_oxygens_on_Hf": 0.44}}, "Si_O_Si_bridges": 43, "oxygens_on_one_Si": 10, "O_O_bonds": 0}, "structure_from_the_learned_potentials": {"cell_angstrom": [10.5, 10.5, 29.0], "elements": "O O O Si O Si O Si O O O Si Si O Si O Si O O Si O O O Si Si O O O Si Si O Si O Si O Si O Si O Si O O Si O Si O O O O Si O O O O O O O O O O Si O Si O Si O O O O O Si O O O O O Hf O Hf Hf Hf Hf O O O O Hf O O Hf O O Hf O O Hf O O Hf O O O Hf O O O O Hf O Hf Hf O O O Hf O Hf O Hf O Hf O O Hf O O O O O O O O O O Hf Hf O Hf O Hf O O Hf O O O Ti O O Po Po Ti O O Ti O O O O O O Po Ti O O Po O O", "tags": "000101100101110000010110110111000110101010011011010010101100001101010001111121112211212122222212221121112121221222111212111222212112112122122112111111111111111111111111", "positions_angstrom": [[5.747, 2.725, 7.614], [1.735, 3.892, 5.645], [0.318, 4.396, 7.792], [6.391, 2.909, 9.062], [6.294, 5.914, 7.474], [4.677, 3.661, 11.457], [1.269, 3.632, 10.005], [0.259, 4.372, 6.164], [9.318, 0.576, 5.384], [7.972, 5.589, 12.223], [5.131, 6.697, 5.378], [0.453, 8.567, 12.0], [0.604, 4.939, 9.311], [0.947, 2.246, 12.285], [8.843, 1.992, 6.044], [10.344, 5.91, 5.761], [7.461, 5.685, 8.576], [9.013, 8.357, 6.024], [1.593, 8.544, 7.748], [6.909, 8.283, 10.52], [6.5, 4.325, 5.423], [6.634, 8.224, 12.111], [0.15, 10.138, 12.324], [5.953, 2.95, 6.025], [1.675, 7.901, 9.263], [7.218, 6.806, 9.804], [3.918, 0.04, 8.61], [9.905, 5.404, 10.362], [9.509, 5.934, 11.867], [4.27, 8.957, 8.926], [9.634, 3.344, 5.554], [9.035, 6.769, 6.226], [1.346, 0.962, 8.416], [1.999, 2.768, 11.158], [4.173, 8.636, 12.952], [6.416, 5.857, 5.845], [0.687, 8.509, 10.372], [2.049, 9.017, 6.265], [7.029, 1.528, 9.599], [10.226, 0.905, 8.447], [6.169, 6.34, 14.092], [4.352, 7.884, 7.717], [3.193, 3.701, 6.373], [1.527, 6.28, 9.16], [6.624, 5.196, 13.03], [0.735, 9.336, 5.408], [3.115, 8.346, 9.878], [2.935, 6.474, 14.92], [9.304, 1.963, 7.613], [8.112, 0.633, 10.473], [8.743, 6.346, 7.798], [9.842, 10.011, 7.72], [2.564, 0.361, 13.316], [4.4, 3.028, 5.46], [5.623, 8.944, 9.759], [3.531, 5.275, 6.854], [5.148, 3.483, 9.928], [9.419, 2.55, 16.806], [7.236, 1.981, 5.709], [2.794, 10.474, 6.373], [9.833, 9.723, 6.12], [7.792, 6.409, 5.27], [0.95, 0.823, 13.099], [7.796, 1.134, 11.997], [3.943, 6.858, 6.481], [9.615, 0.994, 9.947], [7.516, 4.09, 8.893], [9.696, 7.525, 12.112], [2.828, 7.73, 5.667], [3.059, 2.506, 7.496], [2.815, 0.906, 7.725], [7.978, 9.52, 10.289], [5.384, 0.558, 13.854], [2.415, 9.463, 15.758], [9.602, 5.593, 18.833], [3.618, 7.897, 17.897], [0.552, 5.494, 23.299], [7.39, 3.872, 16.63], [7.696, 0.66, 19.56], [0.492, 6.923, 19.522], [2.303, 8.158, 22.195], [7.551, 5.495, 23.299], [0.785, 0.429, 17.571], [4.521, 2.613, 18.943], [7.553, 6.747, 21.716], [5.823, 7.606, 20.034], [9.302, 8.158, 22.198], [5.855, 0.036, 19.942], [7.55, 4.023, 21.912], [5.799, 2.907, 22.202], [0.551, 9.273, 21.912], [9.3, 4.347, 23.727], [7.553, 0.242, 23.305], [7.55, 1.496, 21.724], [10.4, 5.148, 13.002], [0.552, 0.241, 23.306], [5.806, 9.595, 23.727], [2.302, 4.344, 23.729], [2.178, 9.258, 17.877], [1.117, 3.0, 18.028], [7.554, 9.276, 21.908], [2.071, 5.566, 19.39], [2.786, 3.89, 18.714], [7.218, 2.349, 18.611], [5.796, 1.539, 23.678], [5.67, 1.858, 16.416], [2.3, 6.787, 23.667], [8.846, 3.816, 18.399], [5.801, 6.79, 23.669], [4.05, 5.494, 23.298], [4.199, 0.415, 15.777], [4.048, 4.021, 21.909], [9.3, 9.593, 23.73], [9.303, 1.537, 23.678], [3.935, 6.9, 19.501], [9.479, 2.778, 19.988], [0.875, 1.881, 16.257], [2.299, 1.534, 23.68], [5.752, 3.785, 17.816], [5.799, 4.349, 23.724], [4.077, 0.808, 19.641], [3.788, 4.267, 16.754], [6.972, 3.722, 13.659], [2.299, 2.904, 22.204], [0.551, 6.746, 21.714], [4.052, 6.747, 21.714], [2.304, 9.592, 23.725], [9.228, 7.828, 20.135], [9.304, 6.788, 23.671], [7.582, 7.666, 17.71], [2.242, 7.993, 20.113], [0.551, 1.494, 21.722], [2.293, 2.602, 20.176], [7.47, 8.748, 14.897], [9.3, 2.906, 22.203], [0.611, 1.338, 19.51], [4.048, 1.495, 21.722], [5.804, 8.158, 22.195], [0.283, 1.098, 14.519], [4.054, 0.242, 23.305], [4.056, 9.274, 21.911], [2.203, 0.016, 19.647], [7.606, 6.776, 19.504], [0.552, 4.021, 21.912], [5.365, 4.997, 12.032], [1.05, 4.079, 15.428], [7.548, 1.774, 16.499], [3.899, 0.133, 17.713], [7.86, 0.094, 17.434], [4.168, 0.219, 12.056], [8.724, 8.7, 16.473], [2.952, 8.268, 14.386], [4.585, 5.135, 18.867], [9.547, 0.123, 19.793], [6.811, 1.835, 13.358], [7.842, 1.385, 14.777], [2.887, 1.493, 10.743], [9.5, 6.524, 15.633], [2.829, 1.917, 15.641], [4.778, 8.871, 15.226], [1.579, 8.134, 13.08], [9.55, 4.738, 14.872], [5.981, 8.198, 13.908], [0.559, 8.068, 17.922], [7.132, 4.863, 19.021], [3.034, 4.441, 14.893], [3.09, 3.856, 11.772], [5.176, 2.324, 12.234]]}, "structure_after_r2SCAN": {"cell_angstrom": [10.5, 10.5, 29.0], "elements": "O O O Si O Si O Si O O O Si Si O Si O Si O O Si O O O Si Si O O O Si Si O Si O Si O Si O Si O Si O O Si O Si O O O O Si O O O O O O O O O O Si O Si O Si O O O O O Si O O O O O Hf O Hf Hf Hf Hf O O O O Hf O O Hf O O Hf O O Hf O O Hf O O O Hf O O O O Hf O Hf Hf O O O Hf O Hf O Hf O Hf O O Hf O O O O O O O O O O Hf Hf O Hf O Hf O O Hf O O O Ti O O Po Po Ti O O Ti O O O O O O Po Ti O O Po O O", "tags": "000101100101110000010110110111000110101010011011010010101100001101010001111121112211212122222212221121112121221222111212111222212112112122122112111111111111111111111111", "positions_angstrom": [[5.747, 2.725, 7.614], [1.735, 3.892, 5.645], [0.318, 4.396, 7.792], [6.416, 2.89, 9.054], [6.294, 5.914, 7.474], [4.696, 3.506, 11.524], [1.376, 3.568, 9.948], [0.259, 4.372, 6.164], [9.318, 0.576, 5.384], [7.954, 5.38, 11.973], [5.131, 6.697, 5.378], [0.451, 8.35, 11.952], [0.699, 4.882, 9.288], [0.961, 2.038, 12.115], [8.843, 1.992, 6.044], [10.344, 5.91, 5.761], [7.461, 5.685, 8.576], [9.013, 8.357, 6.024], [1.593, 8.544, 7.748], [6.928, 8.262, 10.469], [6.5, 4.325, 5.423], [6.762, 8.187, 12.059], [0.142, 9.915, 12.271], [5.953, 2.95, 6.025], [1.688, 7.837, 9.23], [7.194, 6.797, 9.773], [3.918, 0.04, 8.61], [9.982, 5.32, 10.293], [9.524, 5.722, 11.808], [4.257, 8.96, 8.917], [9.634, 3.344, 5.554], [9.035, 6.769, 6.226], [1.346, 0.962, 8.416], [2.064, 2.634, 11.075], [4.242, 8.498, 12.816], [6.416, 5.857, 5.845], [0.63, 8.329, 10.323], [2.049, 9.017, 6.265], [7.062, 1.484, 9.514], [10.226, 0.905, 8.447], [6.444, 6.179, 14.058], [4.352, 7.884, 7.717], [3.193, 3.701, 6.373], [1.644, 6.212, 9.12], [6.75, 5.013, 12.984], [0.735, 9.336, 5.408], [3.089, 8.372, 9.872], [3.104, 6.125, 14.728], [9.304, 1.963, 7.613], [8.123, 0.578, 10.381], [8.743, 6.346, 7.798], [9.842, 10.011, 7.72], [2.581, 0.158, 13.116], [4.4, 3.028, 5.46], [5.581, 8.934, 9.811], [3.531, 5.275, 6.854], [5.217, 3.406, 10.006], [9.654, 2.037, 16.698], [7.236, 1.981, 5.709], [2.794, 10.474, 6.373], [9.833, 9.723, 6.12], [7.792, 6.409, 5.27], [0.986, 0.628, 12.944], [7.788, 1.019, 11.905], [3.943, 6.858, 6.481], [9.639, 0.97, 9.948], [7.516, 4.09, 8.893], [9.718, 7.299, 12.131], [2.828, 7.73, 5.667], [3.059, 2.506, 7.496], [2.815, 0.906, 7.725], [7.987, 9.477, 10.149], [5.534, 0.262, 13.718], [2.603, 9.029, 15.574], [9.914, 5.057, 18.657], [3.865, 7.338, 17.686], [0.832, 4.918, 23.127], [7.714, 3.439, 16.465], [8.011, 0.25, 19.438], [0.771, 6.402, 19.347], [2.584, 7.583, 22.022], [7.831, 4.919, 23.127], [1.051, -0.076, 17.383], [4.768, 2.104, 18.685], [7.833, 6.172, 21.543], [6.091, 7.089, 19.86], [9.582, 7.582, 22.025], [6.154, -0.372, 19.739], [7.83, 3.448, 21.739], [6.079, 2.332, 22.029], [0.831, 8.698, 21.739], [9.58, 3.771, 23.554], [7.833, -0.333, 23.133], [7.83, 0.921, 21.551], [10.343, 4.823, 12.902], [0.832, -0.334, 23.133], [6.086, 9.02, 23.554], [2.582, 3.769, 23.556], [2.456, 8.73, 17.71], [1.327, 2.516, 17.909], [7.834, 8.7, 21.736], [2.357, 5.046, 19.246], [3.047, 3.382, 18.542], [7.453, 1.88, 18.411], [6.077, 0.964, 23.505], [5.93, 1.492, 16.227], [2.58, 6.212, 23.494], [9.105, 3.311, 18.262], [6.082, 6.214, 23.496], [4.33, 4.919, 23.125], [4.498, 0.054, 15.682], [4.328, 3.446, 21.736], [9.58, 9.018, 23.557], [9.583, 0.962, 23.505], [4.206, 6.381, 19.319], [9.649, 2.14, 19.821], [1.141, 1.441, 16.141], [2.579, 0.959, 23.507], [6.016, 3.324, 17.624], [6.079, 3.773, 23.551], [4.338, 0.333, 19.467], [3.981, 3.856, 16.563], [7.181, 3.557, 13.612], [2.58, 2.329, 22.032], [0.831, 6.171, 21.541], [4.332, 6.172, 21.541], [2.584, 9.017, 23.552], [9.518, 7.288, 19.966], [9.584, 6.212, 23.499], [7.863, 7.255, 17.589], [2.52, 7.471, 19.926], [0.831, 0.919, 21.55], [2.603, 2.036, 19.987], [7.762, 8.524, 14.824], [9.58, 2.331, 22.03], [0.88, 0.77, 19.342], [4.329, 0.92, 21.549], [6.084, 7.583, 22.022], [0.385, 0.91, 14.389], [4.334, -0.334, 23.132], [4.336, 8.699, 21.738], [2.475, -0.524, 19.464], [7.874, 6.282, 19.343], [0.832, 3.446, 21.739], [5.347, 4.821, 12.197], [1.233, 3.716, 15.314], [7.856, 1.32, 16.352], [4.186, -0.402, 17.566], [8.158, -0.363, 17.24], [4.235, 0.008, 11.991], [9.025, 8.277, 16.39], [3.073, 7.935, 14.18], [4.85, 4.606, 18.719], [9.825, -0.456, 19.56], [6.885, 1.652, 13.324], [8.043, 1.092, 14.586], [3.027, 1.424, 10.663], [9.552, 6.099, 15.446], [3.066, 1.45, 15.542], [5.016, 8.564, 15.12], [1.636, 7.889, 12.955], [9.662, 4.293, 14.772], [6.266, 8.026, 13.887], [0.823, 7.552, 17.734], [7.413, 4.382, 18.849], [3.174, 4.119, 14.748], [3.102, 3.715, 11.801], [5.18, 2.191, 12.34]]}, "run_times": ["melt and quench of 2 cells with the learned potential PET-MAD, 64 runs (168 atoms): 2,137 to 4,847 s each on 4 vCPUs (AMD EPYC, Intel Xeon).", "r²SCAN relaxation, 127 runs (168 atoms): 443 to 2,405 s each on 16 vCPUs (AMD EPYC, Intel Xeon).", "HSE06 single point, 4 runs (168 atoms): 873 to 1,854 s each on 16 vCPUs (AMD EPYC, Intel Xeon)."]}